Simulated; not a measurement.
{"formula": "Ca3SbP", "space_group": "Cm", "property": "electric field gradients and quadrupole couplings", "method": {"name": "r²SCAN+rVV10", "program": "dft", "known_error": "In our tests on 74 crystals, 83 quadrupole couplings of various elements lay typically 10% from the measured ones, and within 25% four times in five, though small ones can be far off."}, "notes": ["The gradients are for atoms at rest. Vzz is the tensor's principal value of largest size. A coupling is the size of eQVzz/h, for the isotope's tabulated quadrupole moment Q (Stone, IAEA, INDC(NDS)-0833, 2021). A site's number counts its element's sites in the structure's order.", "Spin–orbit coupling is left out, which can move the gradients at and beside Sb. In our tests it moved some heavy elements' by next to nothing, and Bi's in Bi₂Se₃ by over half.", "The remaining notes are on the crystal's structure and ground state.", "Without spin–orbit coupling, a narrow gap in r²SCAN+rVV10 of a compound of Sb, Te, Hg or Tl can be too wide as well as too narrow."], "caution": "Some of these results are doubtful; see the notes after them.", "structure": {"cell": {"a": 18.086, "b": 4.555, "c": 7.541, "beta": 92.6}, "sites": [["Ca", "2a", 0, 0, 0], ["Ca", "2a", 0.0518, 0, 0.5296], ["Ca", "2a", 0.298, 0, 0.0839], ["Ca", "2a", 0.3776, 0, 0.5648], ["Ca", "2a", 0.6505, 0, 0.9342], ["Ca", "2a", 0.7076, 0, 0.4175], ["Sb", "2a", 0.2231, 0, 0.7076], ["Sb", "2a", 0.8806, 0, 0.2863], ["P", "2a", 0.1419, 0, 0.2011], ["P", "2a", 0.51, 0, 0.7598]], "relaxed_in": "r²SCAN+rVV10", "starting_structure": "a calculated one from the Alexandria database"}, "values": {"sites": {"Ca1": {"Vzz_1e21_V_per_m2": -0.77, "asymmetry": 0.39, "isotope": "43Ca", "quadrupole_coupling_size_MHz": 0.755, "highest_NQR_line_MHz": 0.159}, "Ca2": {"Vzz_1e21_V_per_m2": -2.14, "asymmetry": 0.02, "isotope": "43Ca", "quadrupole_coupling_size_MHz": 2.11, "highest_NQR_line_MHz": 0.452}, "Ca3": {"Vzz_1e21_V_per_m2": -3.1, "asymmetry": 0.25, "isotope": "43Ca", "quadrupole_coupling_size_MHz": 3.06, "highest_NQR_line_MHz": 0.651}, "Ca4": {"Vzz_1e21_V_per_m2": -3.1, "asymmetry": 0.48, "isotope": "43Ca", "quadrupole_coupling_size_MHz": 3.06, "highest_NQR_line_MHz": 0.639}, "Ca5": {"Vzz_1e21_V_per_m2": 1.6, "asymmetry": 0.53, "isotope": "43Ca", "quadrupole_coupling_size_MHz": 1.58, "highest_NQR_line_MHz": 0.329}, "Ca6": {"Vzz_1e21_V_per_m2": 3.64, "asymmetry": 0.25, "isotope": "43Ca", "quadrupole_coupling_size_MHz": 3.59, "highest_NQR_line_MHz": 0.765}, "Sb1": {"Vzz_1e21_V_per_m2": -7.39, "asymmetry": 0.78, "Vzz_axis": "at 43° to its shortest bond (to Ca)", "isotope": "121Sb", "quadrupole_coupling_size_MHz": 97.0, "highest_NQR_line_MHz": 26.6}, "Sb2": {"Vzz_1e21_V_per_m2": -10.1, "asymmetry": 0.9, "Vzz_axis": "along b", "isotope": "121Sb", "quadrupole_coupling_size_MHz": 133, "highest_NQR_line_MHz": 35.7}, "P1": {"Vzz_1e21_V_per_m2": -2.28, "asymmetry": 0.19}, "P2": {"Vzz_1e21_V_per_m2": 2.83, "asymmetry": 0.94}}}, "ground_state": {"method": "r²SCAN+rVV10", "program": "dft", "energy_above_hull_meV_per_atom": 60, "magnetic_order": "none"}, "notes_on_the_results": {"notes": ["By Löwdin's projections, Sb1's p orbital along the axis of Vzz holds 1.45 electrons, and the two across it 1.44 each on average; Sb2's p orbital along the axis of Vzz holds 1.49 electrons, and the two across it 1.45 each on average. These counts move charge from anions to cations, so they compare only between sites with like neighbours, and to about 0.03 electron. In our tests an imbalance of under 0.2 electron followed the gradient poorly.", "Where the asymmetry is near 1, Vzz's sign and axis say little.", "The remaining notes are on the crystal's structure and ground state.", "The crystal lies 60 meV per atom above another structure of this formula, one from Alexandria in space group Pnma."]}, "run_times": {"this_property": ["r²SCAN+rVV10 single point with electric field gradients (10 atoms, 120 k-points): 91 s on 4 vCPUs (Intel Xeon).", "r²SCAN+rVV10 single point (10 atoms, 120 k-points): 97 s on 4 vCPUs (Intel Xeon).", "Together these used 13 vCPU-minutes."]}}